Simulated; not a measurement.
{"formula": "TbIr2Ge2", "space_group": "P4/nmm", "property": "phonon spectrum", "method": {"name": "harmonic phonons by finite displacements in r²SCAN", "program": "Our DFT code for the forces and phonopy 4.13 for the interpolation, with our own scripts for the force constants and sums", "known_error": "In our tests on crystals that r²SCAN makes metals without moments, the entropy at 298 K was typically 2% from the measured one and at worst 13% too low (13 crystals), the highest optical frequency at Γ, without any longitudinal shift, typically 4% and at worst 14% (14), and the zone's boundary wasn't tested."}, "notes": ["The force constants are from frozen waves at 7 distinct wavevectors, on a superlattice that is at least 11 Å across.", "The electrons are smeared by 0.15 eV, which weakens any anomaly that comes from the Fermi surface.", "The sums over the modes are given whether or not the crystal survives to each temperature, and leave out anharmonicity, thermal expansion and the electrons' part.", "The sums also lack the part of the 4f electrons that are held in the core.", "The k-points can move a metal's low modes far: in our tests a denser mesh raised one by half in one metal, and made a large imaginary one real in another.", "An instability that the Fermi surface causes between the calculated wavevectors could be missed, as could a weak one to a uniform strain.", "The Debye temperature is that of a Debye spectrum with the same mean frequency, and can lie far from the usual one, which rests on the sound waves.", "The dispersion's lines are in the reciprocal axes of the conventional cell, and run from Γ up to the wave that doubles the primitive cell. A point with * is interpolated, which is least sure for the lowest branches, and can make a real mode imaginary.", "Our tests of these vibrations against measurement had no crystal with a partly filled 4f shell in the core.", "The values leave out spin–orbit coupling.", "The remaining notes are on the crystal's structure and ground state.", "Tb is calculated as trivalent, with its 4f electrons held in the core, so their moment and levels are left out. Its PAW file is pslibrary's, regenerated with an added f projector that was set by agreement with VASP.", "The ground state's values with spin–orbit coupling are our DFT code's without it, plus the changes that VASP finds in r²SCAN, since our DFT code can't add it with our PAW files that hold 4f electrons in the core."], "structure": {"origin_choice": 2, "cell": {"a": 4.199, "c": 10.056}, "sites": [["Tb", "2c", 0.25, 0.25, 0.2531], ["Ir", "2a", 0.75, 0.25, 0], ["Ir", "2c", 0.25, 0.25, 0.6292], ["Ge", "2b", 0.75, 0.25, 0.5], ["Ge", "2c", 0.25, 0.25, 0.8679]], "relaxed_in": "r²SCAN", "starting_structure": "a calculated one from the Materials Project"}, "values": {"has_imaginary_modes": false, "highest_frequency_cm-1": 298, "optical_frequencies_at_gamma_cm-1": [54, 54, 75, 75, 80, 80, 88, 88, 91, 91, 114, 118, 118, 129, 147, 173, 200, 211, 211, 219, 219, 233, 233, 252, 252, 271, 298], "frequencies_at_zone_boundary_cm-1": {"Z": [33, 33, 33, 33, 64, 76, 79, 79, 84, 84, 88, 88, 96, 101, 113, 116, 116, 164, 175, 206, 212, 212, 219, 219, 232, 232, 252, 252, 271, 298], "X": [55, 55, 59, 59, 81, 81, 84, 84, 85, 85, 95, 95, 103, 103, 131, 131, 154, 154, 201, 201, 210, 210, 223, 223, 230, 230, 236, 236, 274, 274], "R": [59, 59, 61, 61, 79, 79, 84, 84, 85, 85, 95, 95, 107, 107, 130, 130, 149, 149, 202, 202, 210, 210, 223, 223, 230, 230, 236, 236, 274, 274], "M": [61, 61, 69, 69, 76, 76, 88, 88, 92, 92, 94, 94, 121, 121, 144, 144, 146, 146, 179, 179, 209, 209, 214, 214, 219, 219, 252, 252, 277, 277], "A": [61, 61, 72, 72, 78, 78, 84, 84, 85, 85, 98, 98, 121, 121, 147, 147, 148, 148, 180, 180, 210, 210, 211, 211, 221, 221, 252, 252, 277, 277]}, "dispersion_cm-1": {"(ζ, 0, 0)": {"ζ = 0": [0, 0, 0, 54, 54, 75, 75, 80, 80, 88, 88, 91, 91, 114, 118, 118, 129, 147, 173, 200, 211, 211, 219, 219, 233, 233, 252, 252, 271, 298], "ζ = 1/4*": [35, 38, 52, 65, 68, 74, 75, 80, 84, 90, 91, 93, 97, 110, 111, 120, 141, 146, 181, 207, 214, 217, 220, 221, 224, 229, 245, 249, 272, 285], "ζ = 1/2": [55, 55, 59, 59, 81, 81, 84, 84, 85, 85, 95, 95, 103, 103, 131, 131, 154, 154, 201, 201, 210, 210, 223, 223, 230, 230, 236, 236, 274, 274]}, "(ζ, ζ, 0)": {"ζ = 0": [0, 0, 0, 54, 54, 75, 75, 80, 80, 88, 88, 91, 91, 114, 118, 118, 129, 147, 173, 200, 211, 211, 219, 219, 233, 233, 252, 252, 271, 298], "ζ = 1/4*": [36, 50, 51, 70, 70, 79, 80, 82, 86, 94, 96, 101, 104, 104, 106, 126, 140, 147, 177, 212, 213, 215, 219, 221, 222, 227, 235, 254, 274, 280], "ζ = 1/2": [61, 61, 69, 69, 76, 76, 88, 88, 92, 92, 94, 94, 121, 121, 144, 144, 146, 146, 179, 179, 209, 209, 214, 214, 219, 219, 252, 252, 277, 277]}, "(0, 0, ζ)": {"ζ = 0": [0, 0, 0, 54, 54, 75, 75, 80, 80, 88, 88, 91, 91, 114, 118, 118, 129, 147, 173, 200, 211, 211, 219, 219, 233, 233, 252, 252, 271, 298], "ζ = 1/4*": [17, 17, 37, 46, 46, 79, 79, 80, 80, 88, 88, 88, 93, 113, 113, 117, 117, 158, 174, 203, 212, 212, 219, 219, 233, 233, 252, 252, 271, 298], "ζ = 1/2": [33, 33, 33, 33, 64, 76, 79, 79, 84, 84, 88, 88, 96, 101, 113, 116, 116, 164, 175, 206, 212, 212, 219, 219, 232, 232, 252, 252, 271, 298]}}, "density_of_states": {"bin_width_cm-1": 20, "percent_of_modes": [0, 2, 8, 11, 20, 8, 6, 5, 1, 2, 14, 10, 5, 5, 1]}, "mean_frequency_cm-1": 146, "mean_frequency_by_element_cm-1": {"Tb": 84, "Ir": 122, "Ge": 202}, "debye_temperature_of_the_mean_frequency_K": 281, "widest_gap_cm-1": 17, "branch_groups": [{"branches": 18, "range_cm-1": [0, 164], "kinetic_energy_percent": {"Ir": 55, "Tb": 33, "Ge": 12}}, {"branches": 10, "range_cm-1": [173, 254], "kinetic_energy_percent": {"Ge": 81, "Ir": 18}}, {"branches": 2, "range_cm-1": [271, 298], "kinetic_energy_percent": {"Ge": 83, "Ir": 17}}], "zero_point_energy_meV_per_atom": 27.2, "vibrational_free_energy_meV_per_atom": {"50 K": 26, "100 K": 21, "200 K": -2, "298 K": -36, "600 K": -184, "1000 K": -439}, "vibrational_entropy_J_per_K_mol_atoms": {"50 K": 5.4, "100 K": 14.6, "200 K": 28.6, "298 K": 37.8, "600 K": 54.8, "1000 K": 67.4}, "isochoric_heat_capacity_J_per_K_mol_atoms": {"50 K": 9.4, "100 K": 17.2, "200 K": 22.4, "298 K": 23.7, "600 K": 24.6, "1000 K": 24.8}, "isochoric_specific_heat_at_298_K_J_per_g_K": 0.172, "mean_on_site_force_constant_N_per_m": {"Tb": 70, "Ir": 210, "Ge": 191}, "rms_displacement_along_one_axis_at_298_K_Å": {"Tb": 0.09, "Ir": 0.076, "Ge": 0.08}, "rms_displacement_along_one_axis_at_0_K_Å": {"Tb": 0.037, "Ir": 0.031, "Ge": 0.038}, "rms_displacement_by_axis_at_298_K_Å": {"Tb": {"c": 0.09, "perpendicular to c": 0.09}, "Ir": {"c": 0.075, "perpendicular to c": 0.077}, "Ge": {"c": 0.084, "perpendicular to c": 0.078}}}, "ground_state": {"method": "r²SCAN", "program": "our DFT code", "energy_above_hull_meV_per_atom": 3, "magnetic_order_without_4f_moments": "none"}, "notes_on_the_results": {"notes": ["The zone's boundary is listed only where a wave doubles the cell. The softest mode there has 59% of its kinetic energy on Ir, 22% on Ge and 20% on Tb, and moves the atoms mostly perpendicular to c."]}, "run_times": {"this_property": ["Our DFT code, r²SCAN single point (10 atoms, 576 k-points): 39 s on 4 vCPUs (Intel Xeon).", "Our DFT code, r²SCAN single point, 40 runs: from 49 s (10 atoms, 576 k-points) to 11 min (40 atoms, 144 k-points) on 16 vCPUs (Intel Xeon), summing to 2.2 h.", "phonopy, phonon spectrum and thermal properties from given force constants (10 atoms): 2 s on 4 vCPUs (AMD EPYC).", "phonopy, phonon density of states from given force constants (10 atoms): 2 s on 4 vCPUs (AMD EPYC).", "phonopy, phonon dispersion from given force constants (10 atoms): 1 s on 4 vCPUs (AMD EPYC).", "Together these used 35 vCPU-hours."]}}